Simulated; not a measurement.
{"formula": "K2NaSbCl6", "space_group": "P2_1/c", "property": "electric field gradients and quadrupole couplings", "method": {"name": "r²SCAN+rVV10", "program": "dft", "known_error": "In our tests on 74 crystals, 83 quadrupole couplings of various elements lay typically 10% from the measured ones, and within 25% four times in five, though small ones can be far off."}, "notes": ["The gradients are for atoms at rest. Vzz is the tensor's principal value of largest size. A coupling is the size of eQVzz/h, for the isotope's tabulated quadrupole moment Q (Stone, IAEA, INDC(NDS)-0833, 2021). A site's number counts its element's sites in the structure's order.", "Spin–orbit coupling is left out, which can move the gradients at and beside Sb. In our tests it moved some heavy elements' by next to nothing, and Bi's in Bi₂Se₃ by over half.", "The remaining notes are on the crystal's structure and ground state.", "The gap of a halide in r²SCAN+rVV10 is typically 25 to 35% too narrow, by our tests.", "With spin–orbit coupling a gap in r²SCAN+rVV10 is usually too narrow, so it needn't be nearer the real one than the gap without."], "caution": "Some of these results are doubtful; see the notes after them.", "values": {"sites": {"K": {"Vzz_1e21_V_per_m2": -0.74, "asymmetry": 0.39, "isotope": "39K", "quadrupole_coupling_size_MHz": 1.09, "highest_NQR_line_MHz": 0.556}, "Na": {"Vzz_1e21_V_per_m2": 0.179, "asymmetry": 0.94, "isotope": "23Na", "quadrupole_coupling_size_MHz": 0.451, "highest_NQR_line_MHz": 0.256}, "Sb": {"Vzz_1e21_V_per_m2": -0.91, "asymmetry": 0.94, "isotope": "121Sb", "quadrupole_coupling_size_MHz": 12.0, "highest_NQR_line_MHz": 3.21}, "Cl1": {"Vzz_1e21_V_per_m2": 10.2, "asymmetry": 0.15, "Vzz_axis": "towards a neighbouring Sb", "isotope": "35Cl", "quadrupole_coupling_size_MHz": 20.2, "highest_NQR_line_MHz": 10.1}, "Cl2": {"Vzz_1e21_V_per_m2": 10.0, "asymmetry": 0.05, "Vzz_axis": "towards a neighbouring Sb", "isotope": "35Cl", "quadrupole_coupling_size_MHz": 19.8, "highest_NQR_line_MHz": 9.91}, "Cl3": {"Vzz_1e21_V_per_m2": 10.5, "asymmetry": 0.11, "Vzz_axis": "towards a neighbouring Sb", "isotope": "35Cl", "quadrupole_coupling_size_MHz": 20.8, "highest_NQR_line_MHz": 10.4}}}, "structure": {"cell": {"a": 7.071, "b": 7.582, "c": 12.541, "beta": 124.98}, "sites": [["K", "4e", 0.2787, 0.0826, 0.7492], ["Na", "2a", 0, 0, 0], ["Sb", "2d", 0.5, 0, 0.5], ["Cl", "4e", 0.1457, 0.0272, 0.2531], ["Cl", "4e", 0.2443, 0.688, 0.0521], ["Cl", "4e", 0.3716, 0.2013, 0.053]], "relaxed_in": "r²SCAN+rVV10", "starting_structure": "a calculated one from the Open Quantum Materials Database"}, "ground_state": {"method": "r²SCAN+rVV10", "program": "dft", "energy_above_hull_meV_per_atom": 14, "magnetic_order": "none"}, "notes_on_the_results": {"notes": ["By Löwdin's projections, Cl1's p orbital along the axis of Vzz holds 1.72 electrons, and the two across it 1.94 each on average; Cl2's p orbital along the axis of Vzz holds 1.72 electrons, and the two across it 1.94 each on average; Cl3's p orbital along the axis of Vzz holds 1.72 electrons, and the two across it 1.94 each on average. These counts move charge from anions to cations, so they compare only between sites with like neighbours, and to about 0.03 electron. In our tests such counts followed large changes of a gradient, but not always those of about 10%.", "Where the asymmetry is near 1, Vzz's sign and axis say little.", "The remaining notes are on the crystal's structure and ground state.", "Learned potentials relaxed some other structures of this formula and put them higher, and DFT didn't calculate them, so one may still be lower."]}, "run_times": {"this_property": ["r²SCAN+rVV10 single point with electric field gradients (20 atoms, 72 k-points): 16 s on 16 vCPUs (Intel Xeon).", "r²SCAN+rVV10 single point (20 atoms, 72 k-points): 24 s on 16 vCPUs (Intel Xeon).", "Together these used 11 vCPU-minutes."]}}